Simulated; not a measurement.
{"formula": "LuP3O9", "space_group": "Cc", "property": "Bader charges", "method": {"name": "r²SCAN, with Bader's analysis of the density", "program": "our DFT code", "known_error": "In our tests on over 100 crystals, our DFT code's and VASP's mean charges of an element differed by 0.01 e in the median, and by about 0.3 e at most, in perchlorates, where our DFT code's match a calculation with all the electrons."}, "notes": ["Sites are numbered by element in the order of the structure's list, and are given only where an element's atoms differ by 0.05 e or more.", "A Bader charge is not an oxidation state: in a salt it's usually smaller, and in an alloy it also counts how the atoms share the space.", "Our own script averages the atoms' charges, and gives any maximum of the density on a bond between two like atoms of a non-metal or metalloid to those atoms.", "The remaining notes are on the crystal's structure and ground state.", "The gap in r²SCAN is typically 20 to 30% too narrow, by our tests."], "caution": "The crystal's structure or ground state is in some doubt; see the notes after the results.", "structure": {"cell": {"a": 14.032, "b": 6.687, "c": 9.972, "beta": 127.51}, "sites": [["Lu", "4a", 0, 0.2338, 0], ["P", "4a", 0.1499, 0.4129, 0.8336], ["P", "4a", 0.2574, 0.0778, 0.773], ["P", "4a", 0.3497, 0.3951, 0.6651], ["O", "4a", 0.0626, 0.3226, 0.8542], ["O", "4a", 0.1024, 0.4863, 0.1709], ["O", "4a", 0.1359, -0.0075, 0.1275], ["O", "4a", 0.2291, 0.4289, 0.4798], ["O", "4a", 0.2476, 0.2489, 0.876], ["O", "4a", 0.3213, 0.1828, 0.7037], ["O", "4a", 0.3441, 0.0718, 0.3988], ["O", "4a", 0.3633, 0.4531, 0.285], ["O", "4a", 0.4524, 0.3716, 0.6594]], "relaxed_in": "r²SCAN", "starting_structure": "a calculated one from the Materials Project"}, "values": {"mean_charges_e": {"Lu": 2.36, "P": 3.91, "O": -1.56}, "charges_of_unlike_sites_e": {"O1": -1.54, "O2": -1.54, "O3": -1.55, "O4": -1.61, "O5": -1.61, "O6": -1.61, "O7": -1.54, "O8": -1.54, "O9": -1.54}, "mean_basin_volumes_Å3": {"Lu": 12.1, "P": 2.8, "O": 17.4}}, "ground_state": {"method": "r²SCAN", "program": "our DFT code", "energy_above_hull_meV_per_atom": 11, "magnetic_order": "none"}, "notes_on_the_results": {"notes": ["The basins leave out 4% of the cell, where the density is under 0.001 electrons per bohr³.", "The remaining notes are on the crystal's structure and ground state.", "The crystal lies 11 meV per atom above another structure of this formula, one from the Materials Project in space group P2_1/m."]}, "run_times": {"this_property": ["Our DFT code, r²SCAN single point with Bader charges (26 atoms, 108 k-points): 30 s on 16 vCPUs (AMD EPYC)."]}}